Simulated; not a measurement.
{"formula": "Gd2YPt2CuIn3", "space_group": "Amm2", "property": "orbital make-up of the electronic states", "method": {"name": "r²SCAN, with Löwdin's projections of the states", "program": "our DFT code", "known_error": "In our tests on 61 crystals, our DFT code and VASP agreed within 0.05 eV on a centre and 1 point on a share nine times in ten, but another choice of orbitals often changes a share by 10 to 60% of itself, and typically moves a centre by 0.1 eV, or by 0.3 for an early metal's d and 0.7 for a metal's p."}, "notes": ["Our DFT code projects the states on free atoms' orbitals, made orthogonal by Löwdin's method, and our own script averages over energy, so counts and shares are approximate.", "A shell's centre is the mean energy of the middle 80% of its filled states, over all its element's atoms, and its marks are the means around their 10% and 90% points. Its count includes its share of the bonds, so a formally empty shell has one too.", "r²SCAN puts Gd's filled 4f states about 3 eV too high, and its empty ones too low.", "Energies are from the Fermi level, and states are counted down to −12 eV, or −17 for Gd 5d, Y 4d, In 5s and In 5p. A shell may have gaps between its marks, so its centre is a mean and needn't be a level. Weight in a distant band can pull a mark far out, and the centre too.", "Densities of states are of both spins, and are converged to about 5%, except beside narrow peaks and in dips. Those at the Fermi level are averaged over about 0.1 eV, so beside a steep edge they take in its tail.", "The rest of the states lies in shells that aren't named, such as most elements' outer s, or in no orbital, as between the atoms. Most metals' empty p shells aren't projected on, so their neighbours' counts and shares take in part of that weight.", "The d shells of Gd and Y are wide enough to take in part of the neighbours' states, so their weight in the filled states and at the Fermi level can be too high.", "These states are calculated without spin–orbit coupling, which would split Gd 4f, In 5p and Pt 5d.", "The remaining notes are on the crystal's structure and ground state.", "r²SCAN can choose the wrong magnetic order in a metal."], "values": {"filled_shells": {"Gd 5d": {"electrons_per_atom": 2.1, "centre_eV": -2.6, "lower_mark_eV": -5.7, "upper_mark_eV": -0.3}, "Gd 4f": {"electrons_per_atom": 7.1, "centre_eV": -5.28, "lower_mark_eV": -5.3, "upper_mark_eV": -5.2}, "Y 4d": {"electrons_per_atom": 2.0, "centre_eV": -2.51, "lower_mark_eV": -5.6, "upper_mark_eV": -0.3}, "Pt 5d": {"electrons_per_atom": 9.0, "centre_eV": -3.37, "lower_mark_eV": -4.2, "upper_mark_eV": -2.3}, "Cu 3d": {"electrons_per_atom": 9.7, "centre_eV": -3.34, "lower_mark_eV": -3.9, "upper_mark_eV": -2.8}, "In 5s": {"electrons_per_atom": 1.2, "centre_eV": -5.83, "lower_mark_eV": -8.1, "upper_mark_eV": -1.9}, "In 5p": {"electrons_per_atom": 2.3, "centre_eV": -2.6, "lower_mark_eV": -5.9, "upper_mark_eV": -0.4}}, "states_at_the_fermi_level_per_eV_per_atom": 0.56, "mean_states_per_eV_per_atom_in_ranges_from_the_fermi_level": {"−1.5 to 0 eV": 0.53, "−0.3 to 0 eV": 0.6, "0 to 0.3 eV": 0.4, "0 to 1.5 eV": 0.42}, "shares_at_the_fermi_level_percent": {"In 5p": 32, "Gd 5d": 30, "Y 4d": 15, "Pt 5d": 7, "In 5s": 2, "Gd 4f": 2, "Cu 3d": 1, "the rest": 11}, "states_at_the_fermi_level_per_eV_per_atom_of_its_element": {"Gd 5d": 0.77, "Gd 4f": 0.041, "Y 4d": 0.76, "Pt 5d": 0.18, "Cu 3d": 0.07, "In 5s": 0.034, "In 5p": 0.53}}, "structure": {"cell": {"a": 3.832, "b": 13.267, "c": 7.639}, "sites": [["Gd", "4d", 0, 0.2072, 0], ["Y", "2a", 0, 0, 0.3796], ["Pt", "4e", 0.5, 0.1664, 0.2928], ["Cu", "2a", 0, 0, 0.7926], ["In", "2b", 0.5, 0, 0.0425], ["In", "4e", 0.5, 0.1242, 0.6681]], "relaxed_in": "r²SCAN", "starting_structure": "a calculated one from the Open Quantum Materials Database"}, "ground_state": {"method": "r²SCAN", "program": "our DFT code", "energy_above_hull_meV_per_atom": 0, "magnetic_order": "antiferromagnetic"}, "notes_on_the_results": {"notes": ["Within 1.5 eV of the Fermi level the density of states, per eV and atom and averaged over about 0.1 eV, is highest (0.89) at the upper end of that range. Within 1.5 eV of the Fermi level it is lowest (0.30) at +0.40 eV."]}, "run_times": {"this_property": ["Our DFT code, r²SCAN single point with density of states (18 atoms, 6×6×6 k-mesh, 10×10×10 k-mesh for the density of states, spin-polarised): 3.2 min on 16 vCPUs (AMD EPYC)."]}}